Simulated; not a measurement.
{"series": "XPS lines: Cl on the dangling bonds in a stack of SiO₂ on Si(110)", "what_changes": "the site. The atom with the hole differs too, as each member says", "about": "These values are gathered from the members' own records, and the series may have further members that aren't given here. A pair of members is compared in the methods that have both. The methods disagree on it if two put it in opposite orders, each by more than any stated margin, and it's otherwise too close to tell if one is within that margin. Signs are counted likewise. A percentage is null where the mean size is within the margin. Agreement between methods doesn't show that they're right.", "quantities": [{"quantity": "the added atom's Cl 2p₃/₂ binding energy from the valence edge of Si, in eV, with the defect in charge 0", "methods_and_checks": ["XPS binding energies by ΔSCF in VASP 6.6.1, with plane waves to 420 eV and PAW potentials, in the screened hybrid HSE06, the meta-GGA r²SCAN and the GGA PBEsol, each self-consistent. A binding energy is the total energy with one core electron taken from one atom, less the ground state's, with the atoms held. The valence electrons relax about the hole. The hole is spherical and has no spin, and the other core electrons are frozen, so there are no multiplets, spin–orbit splittings, satellites or widths. The structures were relaxed beforehand in our DFT code's HSE06. The runs have the one k-point (¼, ¼, ¼). The electron leaves the cell, and the hole's periodic images are removed by this study's own solution of Komsa and Pasquarello's model, with the layers' calculated optical permittivities. That leaves a lone hole at its nearest interface, with the thick layer on each side going on for ever, and with any layer of under 8.5 Å between them as it is. No layer has free carriers. The defect has the lowest form that a search found near its site, from starts that were built by rule or proposed by learned potentials. It's named as it was built, and its bonds show what it became. Only a few of the added and near atoms have a hole. Most near ones were picked for a bond to an added atom or for the largest change of their potential in our DFT code, so they aren't typical. Each charge has the spin that a search for lower electronic states found in our DFT code, and keeps it with the hole. Of the charges that stayed at the defect, those given are up to three that HSE06 has lowest as the Fermi level crosses the gap of Si, with the one at its top, and the neutral one of a bare O vacancy. None under −4 was tried, and those over +4 only for some impurities and added protons. The defect's own images are removed by that model too, with static permittivities, and its cell is lined up with the clean stack at the far atoms. Each binding energy is calculated as a difference from the same line in a gas, and put on an absolute scale by the measured Cl 2p₃/₂ at 207.22 eV in HCl (as given in Jolly, Lawrence Berkeley Laboratory report LBL-2565, 1974, on an old scale that is probably about 0.2 eV low). A shift uses no measured value. The valence edge of Si is its bulk's, at the layer's middle in the clean stack, in each functional's own bands, and a crystal's includes spin–orbit coupling. Its distance from this cell's last filled level is our DFT code's, with r²SCAN's for PBEsol. A measurement from the Fermi level is higher by that level's height over the edge. Against measurements, this study's HSE06 values (r²SCAN's at metals) were off on average by 0.32 eV (28.4%) in 55 shifts of atoms at interfaces or defects (with the right sign in 50 of the 51 of 0.3 eV or more), 0.33 eV (12.1%) in 16 shifts between layers (with the right sign in 16 of the 16 of 0.3 eV or more) and 0.42 eV (42% of a typical shift of 1 eV) in 38 lines counted from another element's or from a metal's Fermi level. Our marks are 25% with nine right signs in ten for each of the first two groups, and 0.5 eV for the third. By those, the first misses. Without GeO₂'s values, whose miss led us to change Ge's PAW file, the first group was 0.29 eV (26.6%) off, and the first misses. 49 more measured values have no calculated one. A measured peak's assignment to a bonding is itself often inferred, and some were measured on another shell, as Ga's and Ge's 3d. As a test of the frozen core, HSE06's shifts between gas molecules were set against all-electron ΔSCF in PySCF: Cl 2p was, on average over 2 shifts, 0.04 eV (4%) too large. Each value is one atom's, in one small model, and atoms of one bonding differ by a few tenths of an eV in a glass. The core is frozen but for the hole."], "members": [{"member": "a dangling bond on Si, backed by three O, with Cl (built at H127), 4.6 Å into the amorphous SiO₂ from interface 2: Cl232, added, with bonds to one Si", "HSE06": 199.15, "r²SCAN": 199.45, "PBEsol": 199.58}, {"member": "a dangling bond on Si, backed by two O and one Si, with Cl (built at H123), 1.8 Å into the amorphous SiO₂ from interface 1: Cl232, added, with bonds to one Si", "HSE06": 198.74, "r²SCAN": 199.03, "PBEsol": 199.16}], "agreement": {"margin": 0.1, "all methods": {"on_each_member's_sign": {"agree": 2, "disagree": 0}, "on_each_pair's_order": {"agree": 1, "disagree": 0}}, "r²SCAN against HSE06": {"on_each_member's_sign": {"agree": 2, "disagree": 0}, "on_each_pair's_order": {"agree": 1, "disagree": 0}, "mean_difference": 0.295, "mean_absolute_difference_as_percent_of_the_mean_size": 0.1, "mean_absolute_difference_in_changes_between_members_as_percent_of_their_mean_size": 2.4}, "PBEsol against HSE06": {"on_each_member's_sign": {"agree": 2, "disagree": 0}, "on_each_pair's_order": {"agree": 1, "disagree": 0}, "mean_difference": 0.425, "mean_absolute_difference_as_percent_of_the_mean_size": 0.2, "mean_absolute_difference_in_changes_between_members_as_percent_of_their_mean_size": 2.4}}}, {"quantity": "the change that the defect makes in an atom's O 1s binding energy, in eV, with the defect in charge 0", "methods_and_checks": ["XPS binding energies by ΔSCF in VASP 6.6.1, with plane waves to 420 eV and PAW potentials, in the screened hybrid HSE06, the meta-GGA r²SCAN and the GGA PBEsol, each self-consistent. A binding energy is the total energy with one core electron taken from one atom, less the ground state's, with the atoms held. The valence electrons relax about the hole. The hole is spherical and has no spin, and the other core electrons are frozen, so there are no multiplets, spin–orbit splittings, satellites or widths. The structures were relaxed beforehand in our DFT code's HSE06. The runs have the one k-point (¼, ¼, ¼). The electron leaves the cell, and the hole's periodic images are removed by this study's own solution of Komsa and Pasquarello's model, with the layers' calculated optical permittivities. That leaves a lone hole at its nearest interface, with the thick layer on each side going on for ever, and with any layer of under 8.5 Å between them as it is. No layer has free carriers. The defect has the lowest form that a search found near its site, from starts that were built by rule or proposed by learned potentials. It's named as it was built, and its bonds show what it became. Only a few of the added and near atoms have a hole. Most near ones were picked for a bond to an added atom or for the largest change of their potential in our DFT code, so they aren't typical. Each charge has the spin that a search for lower electronic states found in our DFT code, and keeps it with the hole. Of the charges that stayed at the defect, those given are up to three that HSE06 has lowest as the Fermi level crosses the gap of Si, with the one at its top, and the neutral one of a bare O vacancy. None under −4 was tried, and those over +4 only for some impurities and added protons. The defect's own images are removed by that model too, with static permittivities, and its cell is lined up with the clean stack at the far atoms. Each binding energy is calculated as a difference from the same line in a gas, and put on an absolute scale by the measured O 1s at 539.9 eV in H₂O (as given in Huang, J. Chem. Theory Comput., 20, 7990, 2024). A shift uses no measured value. The valence edge of Si is its bulk's, at the layer's middle in the clean stack, in each functional's own bands, and a crystal's includes spin–orbit coupling. Its distance from this cell's last filled level is our DFT code's, with r²SCAN's for PBEsol. A measurement from the Fermi level is higher by that level's height over the edge. Against measurements, this study's HSE06 values (r²SCAN's at metals) were off on average by 0.32 eV (28.4%) in 55 shifts of atoms at interfaces or defects (with the right sign in 50 of the 51 of 0.3 eV or more), 0.33 eV (12.1%) in 16 shifts between layers (with the right sign in 16 of the 16 of 0.3 eV or more) and 0.42 eV (42% of a typical shift of 1 eV) in 38 lines counted from another element's or from a metal's Fermi level. Our marks are 25% with nine right signs in ten for each of the first two groups, and 0.5 eV for the third. By those, the first misses. Without GeO₂'s values, whose miss led us to change Ge's PAW file, the first group was 0.29 eV (26.6%) off, and the first misses. 49 more measured values have no calculated one. A measured peak's assignment to a bonding is itself often inferred, and some were measured on another shell, as Ga's and Ge's 3d. Of the shifts in the first two groups, O's 12 were 0.50 eV (32.1%) off. As a test of the frozen core, HSE06's shifts between gas molecules were set against all-electron ΔSCF in PySCF: O 1s was, on average over 15 shifts, 0.02 eV (1%) off. Each value is one atom's, in one small model, and atoms of one bonding differ by a few tenths of an eV in a glass. The core is frozen but for the hole."], "members": [{"member": "a dangling bond on Si, backed by three O, with Cl (built at H127), 4.6 Å into the amorphous SiO₂ from interface 2: O204, 2.2 Å from the defect's centre, with bonds to two Si", "HSE06": 0.2, "r²SCAN": 0.19, "PBEsol": 0.18}, {"member": "a dangling bond on Si, backed by two O and one Si, with Cl (built at H123), 1.8 Å into the amorphous SiO₂ from interface 1: O189, 2.2 Å from the defect's centre, with bonds to two Si", "HSE06": 0.19, "r²SCAN": 0.18, "PBEsol": 0.16}], "agreement": {"margin": 0.1, "all methods": {"on_each_member's_sign": {"agree": 2, "disagree": 0}, "on_each_pair's_order": {"agree": 0, "disagree": 0, "too_close_to_tell": 1}}, "r²SCAN against HSE06": {"on_each_member's_sign": {"agree": 2, "disagree": 0}, "on_each_pair's_order": {"agree": 0, "disagree": 0, "too_close_to_tell": 1}, "mean_difference": -0.01, "mean_absolute_difference_as_percent_of_the_mean_size": 5.1, "mean_absolute_difference_in_changes_between_members_as_percent_of_their_mean_size": null}, "PBEsol against HSE06": {"on_each_member's_sign": {"agree": 2, "disagree": 0}, "on_each_pair's_order": {"agree": 0, "disagree": 0, "too_close_to_tell": 1}, "mean_difference": -0.025, "mean_absolute_difference_as_percent_of_the_mean_size": 12.8, "mean_absolute_difference_in_changes_between_members_as_percent_of_their_mean_size": null}}}, {"quantity": "the change that the defect makes in an atom's Si 2p binding energy, in eV, with the defect in charge 0", "methods_and_checks": ["XPS binding energies by ΔSCF in VASP 6.6.1, with plane waves to 420 eV and PAW potentials, in the screened hybrid HSE06, the meta-GGA r²SCAN and the GGA PBEsol, each self-consistent. A binding energy is the total energy with one core electron taken from one atom, less the ground state's, with the atoms held. The valence electrons relax about the hole. The hole is spherical and has no spin, and the other core electrons are frozen, so there are no multiplets, spin–orbit splittings, satellites or widths. The structures were relaxed beforehand in our DFT code's HSE06. The runs have the one k-point (¼, ¼, ¼). The electron leaves the cell, and the hole's periodic images are removed by this study's own solution of Komsa and Pasquarello's model, with the layers' calculated optical permittivities. That leaves a lone hole at its nearest interface, with the thick layer on each side going on for ever, and with any layer of under 8.5 Å between them as it is. No layer has free carriers. The defect has the lowest form that a search found near its site, from starts that were built by rule or proposed by learned potentials. It's named as it was built, and its bonds show what it became. Only a few of the added and near atoms have a hole. Most near ones were picked for a bond to an added atom or for the largest change of their potential in our DFT code, so they aren't typical. Each charge has the spin that a search for lower electronic states found in our DFT code, and keeps it with the hole. Of the charges that stayed at the defect, those given are up to three that HSE06 has lowest as the Fermi level crosses the gap of Si, with the one at its top, and the neutral one of a bare O vacancy. None under −4 was tried, and those over +4 only for some impurities and added protons. The defect's own images are removed by that model too, with static permittivities, and its cell is lined up with the clean stack at the far atoms. Each binding energy is calculated as a difference from the same line in a gas, and put on an absolute scale by the measured Si 2p at 107.3 eV in SiH₄ (as given in Ozaki, arXiv:1607.05544, 2016). A shift uses no measured value. The valence edge of Si is its bulk's, at the layer's middle in the clean stack, in each functional's own bands, and a crystal's includes spin–orbit coupling. Its distance from this cell's last filled level is our DFT code's, with r²SCAN's for PBEsol. A measurement from the Fermi level is higher by that level's height over the edge. Against measurements, this study's HSE06 values (r²SCAN's at metals) were off on average by 0.32 eV (28.4%) in 55 shifts of atoms at interfaces or defects (with the right sign in 50 of the 51 of 0.3 eV or more), 0.33 eV (12.1%) in 16 shifts between layers (with the right sign in 16 of the 16 of 0.3 eV or more) and 0.42 eV (42% of a typical shift of 1 eV) in 38 lines counted from another element's or from a metal's Fermi level. Our marks are 25% with nine right signs in ten for each of the first two groups, and 0.5 eV for the third. By those, the first misses. Without GeO₂'s values, whose miss led us to change Ge's PAW file, the first group was 0.29 eV (26.6%) off, and the first misses. 49 more measured values have no calculated one. A measured peak's assignment to a bonding is itself often inferred, and some were measured on another shell, as Ga's and Ge's 3d. Of the shifts in the first two groups, Si's 36 were 0.20 eV (10.8%) off. As a test of the frozen core, HSE06's shifts between gas molecules were set against all-electron ΔSCF in PySCF: Si 2p was, on average over 5 shifts, 0.26 eV (12%) too large. Each value is one atom's, in one small model, and atoms of one bonding differ by a few tenths of an eV in a glass. The core is frozen but for the hole."], "members": [{"member": "a dangling bond on Si, backed by three O, with Cl (built at H127), 4.6 Å into the amorphous SiO₂ from interface 2: Si126, bonded to the added Cl, with bonds to three O and one Cl", "HSE06": 0.55, "r²SCAN": 0.55, "PBEsol": 0.49}, {"member": "a dangling bond on Si, backed by two O and one Si, with Cl (built at H123), 1.8 Å into the amorphous SiO₂ from interface 1: Si122, bonded to the added Cl, with bonds to two O, one Cl and one Si", "HSE06": 0.64, "r²SCAN": 0.62, "PBEsol": 0.57}], "agreement": {"margin": 0.1, "all methods": {"on_each_member's_sign": {"agree": 2, "disagree": 0}, "on_each_pair's_order": {"agree": 0, "disagree": 0, "too_close_to_tell": 1}}, "r²SCAN against HSE06": {"on_each_member's_sign": {"agree": 2, "disagree": 0}, "on_each_pair's_order": {"agree": 0, "disagree": 0, "too_close_to_tell": 1}, "mean_difference": -0.01, "mean_absolute_difference_as_percent_of_the_mean_size": 1.7, "mean_absolute_difference_in_changes_between_members_as_percent_of_their_mean_size": null}, "PBEsol against HSE06": {"on_each_member's_sign": {"agree": 2, "disagree": 0}, "on_each_pair's_order": {"agree": 0, "disagree": 0, "too_close_to_tell": 1}, "mean_difference": -0.065, "mean_absolute_difference_as_percent_of_the_mean_size": 10.9, "mean_absolute_difference_in_changes_between_members_as_percent_of_their_mean_size": null}}}]}